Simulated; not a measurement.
{"formula": "Rb2AgHg", "space_group": "P2_1/m", "property": "optical response and colour of a metal", "method": {"name": "r²SCAN", "program": "dft", "known_error": "In our tests on 21 metals, its reflectance near 633 nm missed the measured one by 4 percentage points in the median, but by 19 to 28 in copper, TiN and AuAl₂, and in an earlier test by 38 in VN."}, "notes": ["The spectrum is that of independent particles, without local fields or spin–orbit coupling. The free electrons' damping isn't calculated, but taken as 0.1 eV. The transitions between bands are smeared by 0.1 eV, and their lifetimes, which would smooth peaks and dips, are left out.", "A reflectance is a flat surface's at normal incidence, and the colour is that of its mirror reflection in daylight. They and ε are means over polarisations. The film is free-standing and has that mean ε, and the sunlight is AM1.5G. The sphere is far smaller than the wavelength, and a value for a range is a mean over photon energy. The dip is the lowest clear local minimum from 390 to 750 nm, and its place is only rough.", "r²SCAN puts the filled d bands of Ag too high, so any transitions from them begin too low, in a true metal by some tenths of an eV.", "The lowest plasmon is taken as the first energy at which ε₁ rises through zero with an ε₂ under 2, or under 5 if that zero is sharp. The strongest peak of energy loss can lie far higher."], "structure": {"cell": {"a": 6.985, "b": 4.976, "c": 10.12, "beta": 108.23}, "sites": [["Rb", "2e", 0.2143, 0.25, 0.4283], ["Rb", "2e", 0.7199, 0.25, 0.9271], ["Ag", "2e", 0.1697, 0.25, 0.7783], ["Hg", "2e", 0.6642, 0.25, 0.277]], "relaxed_in": "r²SCAN", "starting_structure": "a calculated one from the Alexandria database"}, "values": {"unscreened_plasma_energy_of_free_electrons_eV": 2.84, "least_unscreened_plasma_energy_over_polarisations_eV": 1.95, "polarisation_of_plasmon_and_onset": "in the direction in which the crystal conducts best", "lowest_plasmon_eV": 4.22, "interband_onset_eV": null, "width_of_clear_window_above_plasmon_eV": 0.2, "reflectance_percent": {"450 nm": 42, "550 nm": 36, "633 nm": 37, "650 nm": 35}, "permittivity_at_633_nm": {"ε1": 1.8, "ε2": 9.9}, "dip_in_reflectance": {"wavelength_nm": 530, "reflectance_percent": 35}, "interband_ε2": {"0.5 eV": 13, "0.75 eV": 7.7, "1 eV": 3.5, "1.25 eV": 5.6, "1.5 eV": 6.5, "2 eV": 10, "3 eV": 4.2, "5 eV": 1.5}, "colour_CIELAB": {"L*": 68, "a*": 4, "b*": -3, "C*": 5}, "sunlight_absorbed_by_an_opaque_piece_percent": 57, "daylight_through_a_10_nm_film_percent": 49, "width_of_hyperbolic_range_eV": 0.22, "absorption_of_a_small_sphere_in_water_um2_per_um3": {"400 to 700 nm": 29, "700 to 1350 nm": 16}, "mean_interband_ε2_from_800_to_2500_nm": 6.5}, "ground_state": {"method": "r²SCAN", "program": "dft", "energy_above_hull_meV_per_atom": 22, "magnetic_order": "none"}, "notes_on_the_results": {"notes": ["The free electrons' plasma energy is 2.84 eV (3.9 along b, 2.3 at 39° from c and 1.9 at 21° from a). The plasmon is given for light polarised in the direction in which the crystal conducts best. That polarisation's ε₁ first rises through zero at 1.28 eV, but with an ε₂ of 4.7 that is too damped to count as a plasmon. With such a loss a zero counts only if its width is under a fifth of its energy, and this one's width is 0.33 eV. The lowest zero that is sharp, or has little loss, is the plasmon at 4.22 eV.", "Up to 8 eV, the mean ε₂ of the transitions between bands has local peaks of 10 at 2.0 eV, 1.9 at 4.6 eV and 1.7 at 6.1 eV. For light polarised in the direction in which the crystal conducts best, the ε₂ of the transitions between bands is already over 1 at 0.3 eV, the lowest energy that is looked at, so no onset is given. But it falls under 1 higher up. Counting only energies below 5 eV, it stays there longest from 3.43 eV, and that stretch ends at 4.42 eV. It stays under 1 from the plasmon up to 4.42 eV, which is a clear window of 0.20 eV.", "At 633 nm, by axis, ε is 0.60 + 17i along b, 0.61 + 7.5i at 18° from a and 4.1 + 5.4i at 37° from c. Depending on the polarisation, the reflectance runs from 25 to 50%, a contrast of 25 points.", "Between 0.5 and 5 eV, a small sphere of it in water absorbs with its most prominent peak at 3.45 eV, where its cross-section for each volume is 150 μm² per μm³ and ε is −3.2 + 0.96i for the polarisation that absorbs most. The sphere's plasmon needs ε₁ near −3.5 and a small ε₂.", "From 0.99 eV to 1.21 eV the crystal is hyperbolic: ε₁ is negative for one polarisation and positive for another, and in both larger in size than ε₂. The loss matters least at 1.08 eV, where ε is −5.4 + 2.2i at 41° from c and 7.6 + 4.8i at 23° from a. Its lower end is set by the positive ε₁, and just beyond it ε is 4.5 + 4.6i at 23° from a. Its upper end is set by the positive ε₁, and just beyond it ε is 9.4 + 9.8i at 21° from a."]}, "run_times": {"this_property": ["r²SCAN single point with independent-particle optics (8 atoms, 200 k-points, 100-point k-mesh for the optics, 145 bands, k·p interpolation between the k-points): 55 s on 4 vCPUs (AMD EPYC)."]}}